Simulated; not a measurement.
{"property": "hyperfine couplings of a paramagnetic defect, as ESR and ENDOR would see them", "host": "wurtzite AlN", "formula": "AlN", "defect": "Sc on a site of Al next to a vacancy of N", "symbol": "Sc_Al–v_N", "charge": -2, "spin_S": "1/2", "method": "Every coupling is calculated by DFT, and not measured, in the plane-wave PAW program VASP 6.6.1 (a patched build), with the tensors as in Szász, Hornos, Marsman and Gali (Phys. Rev. B 88, 075202). Each is under its method's name: the screened hybrid HSE06; DD-PBE0, an unscreened hybrid with a share of 1/ε∞ = 0.236 of exact exchange (with ε∞ from r²SCAN in our DFT code); the meta-GGA r²SCAN; or the GGA PBEsol. With less exact exchange a trapped carrier tends to spread further. The cell has 160 sites, on r²SCAN's lattice from our DFT code, with the Γ point alone, a cutoff of 400 eV and the PAW files Al_GW, N and Sc_sv. The starting structure and the spin came from an earlier search over sites, shapes and spins, in r²SCAN and HSE06 in our DFT code. HSE06 relaxed it at that spin, aiming at forces under 0.05 eV/Å. Each method was then made self-consistent at that one structure and spin, from HSE06's orbitals. To show the one k-point's error, which is probably smaller in the hybrids, PBEsol was also run on a 2×2×2 Monkhorst–Pack mesh. The contact term includes VASP's perturbative term for the core's polarisation at N and Sc, which VASP finds with a GGA's potential in every method. It leaves out the frozen core's polarisation at Al. The calculation is scalar-relativistic, with no spin–orbit coupling, and so has no g shift and no orbital term. It has no vibrations either. Nuclear spins, moments and abundances are from EasySpin's table, after Stone (IAEA INDC(NDS)-0658 and 0650).", "lab_check": "Couplings of a host's own d metal, or of a guest like it, with spin in its d shell are hardly checked, and may be as poor as those of other transition metals. For transition-metal guests' own nuclei, the method missed its check against 28 measured couplings: HSE06's median error in a coupling's size was 39%, with 8 within 30%. DD-PBE0's was 39%, r²SCAN's 51% and PBEsol's 48%. Even the 16 d³ and d⁵ ions of V to Fe, which have little orbital moment, were all too small in size in HSE06, by 30 to 57%. The 5 d⁷ and d⁸ ions of Co, Ni and Cu, whose orbital term is left out, were all too large, by 15 to 216%. For nuclei other than transition-metal guests' own, the method passed its check against 73 measured couplings of 45 centres: HSE06's median error in a coupling's size was 7%, with 65 within 30%. DD-PBE0's was 7%, r²SCAN's 10% and PBEsol's 19%. HSE06's median error in 16 measured quadrupole couplings' sizes was 8%, and 58 of 71 centres had the point group of their source's model. Signs weren't checked, and many of the measured values were read from abstracts or from others' tables. Another 8 measured centres have no finished calculation.", "known_error": "In tests in HSE06 on a few centres, the largest coupling of the atom with the most spin changed by up to 7% in a cell twice as large (5 centres, in SiC, AlN, Si₃N₄ and HfO₂), by up to 3% with a higher cutoff and finer grids (9 centres), and by under 1% when relaxed further (10). In the first two of those tests, weaker couplings changed by up to 11% and 6%. All of those were at the Γ point. For five more centres in smaller cells of InGaZnO₄, In₂O₃ and ZnO, three of them at a mean-value point, the higher cutoff and finer grids changed none by over 4%. In narrower gaps the spin reaches further, and the errors are larger: for Se⁺ in Si, in PBEsol, 512 sites on a mesh changed the nearest Si's coupling by about 20%, and a weaker one by over a factor of two. Each PAW file was tested on a few small radicals or free ions, against all-electron X2C in PySCF in the same functional, with the coupling's operator by our own code. Each isotope below has VASP's error in a for the worst test with s-like spin, and for the worst with pure p or d spin, whose a comes from polarisation alone, where there was such a test. Those errors are percentages of the all-electron HSE06 value, and a positive one lies on the side away from zero. With p or d spin, much of r²SCAN's and PBEsol's difference from HSE06 in a is this error in the core's treatment, so b and the atoms' spins compare the functionals more fairly. The field gradients weren't tested in that way. Quadrupole couplings of B, Zn, Ga, Ge and In may be somewhat off. Searching 61 defects again, with three times the random moves, found a lower state at 7 of their 183 stable charges (4%).", "definitions": "Couplings are for H = S·A·I, with the state's whole spin S, and include the sign of the isotope's magnetic moment. The isotropic part a is the contact term. The axial part b is half of the dipolar principal value of largest size, so an axial tensor has a + 2b along its axis and a − b across it. At g = 2, 28.0 MHz splits a line by 1 mT. Vzz is the electric field gradient's principal value of largest size, and η is |Vxx − Vyy|/|Vzz|. In the methods other than HSE06, b and Vzz are from the principal values whose axes lie nearest to HSE06's. An atom's spin is the net spin, in electrons, of all the space that is nearer to it than to any other atom, so a vacancy's is shared among its neighbours. The parts by angular momentum are those within its PAW sphere, which misses much of a diffuse orbital and can take in some of a neighbour's. Places are in Å from the defect's middle. They and the axes are in the Cartesian frame of the primitive cell below. A small v is a vacancy.", "notes": ["Spin lies in the d shell of Sc. Except in high-spin d⁵ and octahedral d³, the missing orbital term can change its couplings by up to a factor of three, or even their sign.", "The quadrupole coupling of Al may be somewhat too small, through its PAW file."], "structure_in_HSE06": {"in_words": "One Sc lies on a 4-fold site of Al, with 3 N at 2.13 to 2.18 Å. A 4-fold site of N is empty, 1.62 Å from the Sc.", "atoms_as_element_x_y_z_spin": ["Sc -0.68 0.39 0.23 0.36", "Al 2.09 0.45 0.37 0.17", "Al 0.66 -2.07 0.45 0.13", "Al 0.68 -0.33 -2.08 0.06", "N -2.56 -0.47 -0.28 0.01", "N -0.87 2.45 -0.27 0.01", "N -0.89 0.51 2.40 0.01"]}, "spin_on_all_atoms_by_element": {"HSE06": {"Al": 0.44, "N": 0.2, "Sc": 0.36}, "DD-PBE0": {"Al": 0.44, "N": 0.2, "Sc": 0.36}, "r²SCAN": {"Al": 0.43, "N": 0.21, "Sc": 0.36}, "PBEsol": {"Al": 0.45, "N": 0.22, "Sc": 0.33}, "PBEsol on the mesh": {"Al": 0.45, "N": 0.23, "Sc": 0.33}}, "isotopes": {"⁴⁵Sc": {"I": "7/2", "γ/2π_MHz/T": 10.359, "Q_barn": -0.22, "natural_abundance_percent": 100.0, "tests_on_radicals": {"with pure d spin": {"all_electron_a_in_HSE06_MHz": -230, "VASP's_error_percent": {"HSE06": 3, "r²SCAN": -24, "PBEsol": 4}}, "with s-like spin": {"all_electron_a_in_HSE06_MHz": 1569, "VASP's_error_percent": {"HSE06": -4, "r²SCAN": 1, "PBEsol": -4}}, "VASP's_error_in_b_in_HSE06_percent": 13}}, "²⁷Al": {"I": "5/2", "γ/2π_MHz/T": 11.103, "Q_barn": 0.1466, "natural_abundance_percent": 100.0, "tests_on_radicals": {"with s-like spin": {"all_electron_a_in_HSE06_MHz": 640, "VASP's_error_percent": {"HSE06": -1, "r²SCAN": -5, "PBEsol": 0}}, "with pure p spin": {"all_electron_a_in_HSE06_MHz": -118, "VASP's_error_percent": {"HSE06": 4, "r²SCAN": 11, "PBEsol": -4}}, "VASP's_error_in_b_in_HSE06_percent": 0}}, "¹⁴N": {"I": "1", "γ/2π_MHz/T": 3.078, "Q_barn": 0.02044, "natural_abundance_percent": 99.632, "tests_on_radicals": {"with s-like spin": {"all_electron_a_in_HSE06_MHz": 127, "VASP's_error_percent": {"HSE06": 2, "r²SCAN": 13, "PBEsol": 5}}, "with pure p spin": {"all_electron_a_in_HSE06_MHz": 26.2, "VASP's_error_percent": {"HSE06": 6, "r²SCAN": 67, "PBEsol": 22}}, "VASP's_error_in_b_in_HSE06_percent": 3}}}, "about_the_shells": "No symmetry was imposed on the runs. The approximate point group has those of the crystal's operations that keep the nearby atoms within 0.07 Å (0.2 Å in a flexible network, if its bonds match), and the main spins and their couplings within 15%, in HSE06 or on a mesh if one was run. Spins and tensors are averaged over it, since the supercell and its k-point often have less symmetry than the defect. Where they split like nuclei by more than that, the group found is too low. A shell is the nuclei of one element that lie about as far from the defect's middle and whose principal values match within about 5% of the largest, by symmetry or by chance. Its values are their mean, and its place, neighbours and axis are those of one of them. Only the defect's own atoms, those with the most spin and the most strongly coupled are given, and none that lies nearly as close to the defect's image in the next cell. The values are for one frozen structure, whose spin can be gathered on fewer atoms than ESR finds. A real centre that hops or tunnels between like distortions shows their average, and one on another of the host's sites may differ.", "approximate_point_group": "C1", "shells": [{"nucleus": "⁴⁵Sc", "count": 1, "role": "the defect's own and the one with the most spin in HSE06", "place_Å": "-0.68 0.39 0.23", "neighbours": "3 N at 2.13 to 2.18 Å", "spin_on_each_atom": {"HSE06": 0.358, "DD-PBE0": 0.356, "r²SCAN": 0.359, "PBEsol": 0.329, "PBEsol on the mesh": 0.327}, "spin_in_its_sphere_in_HSE06": {"s": 0.007, "p": 0.038, "d": 0.235}, "isotropic_a_MHz": {"r²SCAN": 79.8}, "core's_part_of_a_in_HSE06_MHz": -40.9, "axial_b_MHz": {"HSE06": 29.5, "DD-PBE0": 29.6, "r²SCAN": 28.5, "PBEsol": 29.2, "PBEsol on the mesh": 29.4}, "principal_values_in_HSE06_MHz": [89.4, 17.0, -14.9], "axis_of_b_in_HSE06": "0.58 0.78 0.23", "quadrupole_coupling_eQVzz/h_MHz": {"HSE06": -10.0, "DD-PBE0": -10.0, "r²SCAN": -9.96, "PBEsol": -9.16, "PBEsol on the mesh": -9.43}, "η_in_HSE06": 0.98}, {"nucleus": "²⁷Al", "count": 1, "place_Å": "2.09 0.45 0.37", "from_the_nearest_atom_with_the_most_spin_Å": 2.77, "neighbours": "3 N at 1.95 to 1.98 Å", "spin_on_each_atom": {"HSE06": 0.171, "DD-PBE0": 0.171, "r²SCAN": 0.17, "PBEsol": 0.164, "PBEsol on the mesh": 0.163}, "spin_in_its_sphere_in_HSE06": {"s": 0.036, "p": 0.038, "d": 0.004}, "isotropic_a_MHz": {"HSE06": 331, "DD-PBE0": 331, "r²SCAN": 335, "PBEsol": 306, "PBEsol on the mesh": 307}, "axial_b_MHz": {"HSE06": 18.3, "DD-PBE0": 18.2, "r²SCAN": 19.0, "PBEsol": 16.0, "PBEsol on the mesh": 15.9}, "principal_values_in_HSE06_MHz": [368, 315, 311], "axis_of_b_in_HSE06": "0.99 0.04 0.14", "quadrupole_coupling_eQVzz/h_MHz": {"HSE06": -5.66, "DD-PBE0": -5.63, "r²SCAN": -5.61, "PBEsol": -5.03, "PBEsol on the mesh": -5.07}, "η_in_HSE06": 0.54}, {"nucleus": "²⁷Al", "count": 1, "place_Å": "0.66 -2.07 0.45", "from_the_nearest_atom_with_the_most_spin_Å": 2.81, "neighbours": "3 N at 1.95 to 1.97 Å", "spin_on_each_atom": {"HSE06": 0.125, "DD-PBE0": 0.125, "r²SCAN": 0.129, "PBEsol": 0.122, "PBEsol on the mesh": 0.121}, "spin_in_its_sphere_in_HSE06": {"s": 0.018, "p": 0.022, "d": 0.005}, "isotropic_a_MHz": {"HSE06": 164, "DD-PBE0": 164, "r²SCAN": 170, "PBEsol": 164, "PBEsol on the mesh": 160}, "axial_b_MHz": {"HSE06": 12.6, "DD-PBE0": 12.5, "r²SCAN": 13.6, "PBEsol": 11.1, "PBEsol on the mesh": 10.8}, "principal_values_in_HSE06_MHz": [189, 156, 147], "axis_of_b_in_HSE06": "-0.51 0.75 -0.42", "quadrupole_coupling_eQVzz/h_MHz": {"HSE06": -8.37, "DD-PBE0": -8.33, "r²SCAN": -8.02, "PBEsol": -7.27, "PBEsol on the mesh": -7.43}, "η_in_HSE06": 0.31}, {"nucleus": "²⁷Al", "count": 1, "place_Å": "0.68 -0.33 -2.08", "from_the_nearest_atom_with_the_most_spin_Å": 2.77, "neighbours": "3 N at 1.93 to 1.96 Å", "spin_on_each_atom": {"HSE06": 0.061, "DD-PBE0": 0.062, "r²SCAN": 0.057, "PBEsol": 0.066, "PBEsol on the mesh": 0.069}, "spin_in_its_sphere_in_HSE06": {"s": -0.002, "p": 0.004, "d": 0.006}, "isotropic_a_MHz": {"HSE06": -23.8, "DD-PBE0": -23.3, "r²SCAN": -32.6, "PBEsol": -10.4, "PBEsol on the mesh": -8.34}, "axial_b_MHz": {"HSE06": 5.71, "DD-PBE0": 5.65, "r²SCAN": 6.26, "PBEsol": 4.61, "PBEsol on the mesh": 4.92}, "principal_values_in_HSE06_MHz": [-32.4, -26.7, -12.4], "axis_of_b_in_HSE06": "-0.56 -0.55 0.62", "quadrupole_coupling_eQVzz/h_MHz": {"HSE06": -9.29, "DD-PBE0": -9.25, "r²SCAN": -8.92, "PBEsol": -7.94, "PBEsol on the mesh": -7.92}, "η_in_HSE06": 0.35}, {"nucleus": "²⁷Al", "count": 1, "place_Å": "-0.88 -4.88 0.36", "from_the_nearest_atom_with_the_most_spin_Å": 5.27, "neighbours": "4 N at 1.86 to 1.90 Å", "spin_on_each_atom": {"HSE06": 0.01, "DD-PBE0": 0.01, "r²SCAN": 0.011, "PBEsol": 0.011, "PBEsol on the mesh": 0.011}, "spin_in_its_sphere_in_HSE06": {"s": 0.003, "p": 0.004, "d": 0.001}, "isotropic_a_MHz": {"HSE06": 28.2, "DD-PBE0": 28.4, "r²SCAN": 30.6, "PBEsol": 31.1, "PBEsol on the mesh": 33.5}, "axial_b_MHz": {"HSE06": 1.87, "DD-PBE0": 1.87, "r²SCAN": 1.99, "PBEsol": 1.91, "PBEsol on the mesh": 1.88}, "principal_values_in_HSE06_MHz": [31.9, 26.4, 26.2], "axis_of_b_in_HSE06": "-0.21 0.86 -0.47", "quadrupole_coupling_eQVzz/h_MHz": {"HSE06": -2.75, "DD-PBE0": -2.76, "r²SCAN": -2.65, "PBEsol": -2.59, "PBEsol on the mesh": -2.67}, "η_in_HSE06": 0.78}, {"nucleus": "¹⁴N", "count": 1, "place_Å": "-0.88 -3.11 -0.21", "from_the_nearest_atom_with_the_most_spin_Å": 3.53, "neighbours": "4 Al at 1.86 to 1.97 Å", "spin_on_each_atom": {"HSE06": 0.058, "DD-PBE0": 0.058, "r²SCAN": 0.061, "PBEsol": 0.057, "PBEsol on the mesh": 0.057}, "spin_in_its_sphere_in_HSE06": {"s": 0.009, "p": 0.029}, "isotropic_a_MHz": {"HSE06": 26.3, "DD-PBE0": 26.3, "r²SCAN": 28.8, "PBEsol": 25.1, "PBEsol on the mesh": 25.8}, "core's_part_of_a_in_HSE06_MHz": -1.77, "axial_b_MHz": {"HSE06": 2.26, "DD-PBE0": 2.26, "r²SCAN": 2.4, "PBEsol": 2.17, "PBEsol on the mesh": 2.17}, "principal_values_in_HSE06_MHz": [30.8, 24.1, 24.0], "axis_of_b_in_HSE06": "0.33 0.94 0.04", "quadrupole_coupling_eQVzz/h_MHz": {"HSE06": -0.23, "DD-PBE0": -0.23, "r²SCAN": -0.23, "PBEsol": -0.24, "PBEsol on the mesh": -0.23}, "η_in_HSE06": 0.91}, {"nucleus": "²⁷Al", "count": 1, "place_Å": "3.79 3.21 0.36", "from_the_nearest_atom_with_the_most_spin_Å": 5.28, "neighbours": "4 N at 1.85 to 1.90 Å", "spin_on_each_atom": {"HSE06": 0.009, "DD-PBE0": 0.009, "r²SCAN": 0.009, "PBEsol": 0.01, "PBEsol on the mesh": 0.009}, "spin_in_its_sphere_in_HSE06": {"s": 0.003, "p": 0.003, "d": 0.001}, "isotropic_a_MHz": {"HSE06": 25.8, "DD-PBE0": 26.0, "r²SCAN": 27.9, "PBEsol": 30.3, "PBEsol on the mesh": 28.1}, "axial_b_MHz": {"HSE06": 1.48, "DD-PBE0": 1.49, "r²SCAN": 1.56, "PBEsol": 1.53, "PBEsol on the mesh": 1.47}, "principal_values_in_HSE06_MHz": [28.8, 24.4, 24.3], "axis_of_b_in_HSE06": "0.82 0.23 0.53", "quadrupole_coupling_eQVzz/h_MHz": {"HSE06": -3.6, "DD-PBE0": -3.6, "r²SCAN": -3.47, "PBEsol": -3.42, "PBEsol on the mesh": -3.39}, "η_in_HSE06": 0.57}, {"nucleus": "¹⁴N", "count": 1, "place_Å": "2.26 2.33 -0.21", "from_the_nearest_atom_with_the_most_spin_Å": 3.55, "neighbours": "4 Al at 1.85 to 1.98 Å", "spin_on_each_atom": {"HSE06": 0.049, "DD-PBE0": 0.049, "r²SCAN": 0.051, "PBEsol": 0.049, "PBEsol on the mesh": 0.049}, "spin_in_its_sphere_in_HSE06": {"s": 0.008, "p": 0.026}, "isotropic_a_MHz": {"HSE06": 22.9, "DD-PBE0": 22.9, "r²SCAN": 24.8, "PBEsol": 22.2, "PBEsol on the mesh": 22.0}, "core's_part_of_a_in_HSE06_MHz": -1.62, "axial_b_MHz": {"HSE06": 2.08, "DD-PBE0": 2.09, "r²SCAN": 2.18, "PBEsol": 2.04, "PBEsol on the mesh": 2.03}, "principal_values_in_HSE06_MHz": [27.1, 21.0, 20.8], "axis_of_b_in_HSE06": "0.65 0.75 -0.11", "quadrupole_coupling_eQVzz/h_MHz": {"HSE06": -0.28, "DD-PBE0": -0.28, "r²SCAN": -0.28, "PBEsol": -0.28, "PBEsol on the mesh": -0.26}, "η_in_HSE06": 0.23}], "agreement_between_methods": {"about": "Each is against HSE06. The overlap is 1 − Σ|s − s′|/Σ(|s| + |s′|) over all atoms, and is 1 where their spins are the same. The counts and the mean are over the shells above that have a principal value of 5 MHz or more in HSE06, and the mean is of the changes' sizes, in the principal value whose axis lies nearest to that of HSE06's largest. DD-PBE0 has nearly HSE06's share of exact exchange in this host, so their agreement is little test.", "DD-PBE0": {"overlap_of_the_atoms'_spins": 1.0, "shells_with_the_same_sign_of_a": "8 of 8", "same_strongest_shell": true, "mean_change_in_the_largest_principal_value_percent": 1}, "r²SCAN": {"overlap_of_the_atoms'_spins": 0.98, "shells_with_the_same_sign_of_a": "8 of 8", "same_strongest_shell": true, "mean_change_in_the_largest_principal_value_percent": 15}, "PBEsol": {"overlap_of_the_atoms'_spins": 0.96, "shells_with_the_same_sign_of_a": "8 of 8", "same_strongest_shell": true, "mean_change_in_the_largest_principal_value_percent": 14}}, "host_crystal": {"space_group": "P6_3mc", "primitive_cell_Å": ["3.1071 0.0000 0.0000", "-1.5536 2.6908 0.0000", "0.0000 0.0000 4.9789"], "supercell_matrix": [[-4, 0, 0], [1, -2, 2], [2, 5, 0]], "nearest_image_Å": 12.4}, "run_times": ["a rough start in PBEsol or PBEsol+U, an HSE06 relaxation, and the couplings in HSE06 and then in the three other methods, and in PBEsol on a mesh, in VASP (159 atoms): 3,381 s on 16 vCPUs (AMD EPYC)."]}